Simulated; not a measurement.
{"formula": "WSi2", "space_group": "P6_222", "property": "dielectric response", "method": {"name": "r²SCAN perturbation theory, at 0 K", "program": "dft", "known_error": "In our tests against measurements, in r²SCAN, electronic permittivities over 5, in transition metals' compounds, were typically 16% too high (12 crystals), and static ones over 40 were from 6 to 130% too high, the largest worst (8, mostly measured at room temperature)."}, "notes": ["The indices and the reflectance, at normal incidence, hold well below the gap and above the vibrations, and the polarisability is by Clausius and Mossotti's relation. A single permittivity is a mean over directions, and the single index and the reflectance follow from the mean electronic permittivity. The principal indices are listed lowest first, and the birefringence is their spread.", "Tensors have x along a and y in the plane of a and b, and a Born tensor is that of the atom at its site's listed position, with a row for each direction of the field.", "The listed frequencies are harmonic, at Γ and transverse, with each degenerate set given once. Stability away from Γ wasn't calculated.", "The static permittivity is for a cell that keeps its shape, so it leaves out any part from a piezoelectric strain.", "The values leave out spin–orbit coupling.", "The remaining notes are on the crystal's structure and ground state.", "A real form can lie above another if it is made at high pressure or temperature. DFT can also misrank two forms, as r²SCAN puts rutile above anatase, and hcp Co above bcc.", "In an intermetallic compound, boride, carbide or silicide of a transition metal, the gap in r²SCAN can be too wide as well as too narrow."], "caution": "Some of these results are doubtful; see the notes after them.", "values": {"static_permittivity": 50.8, "electronic_permittivity": 26.1, "ionic_permittivity": 24.7, "refractive_index": 5.11, "principal_refractive_indices": [5.053, 5.142, 5.142], "birefringence": 0.09, "reflectance_below_the_gap": 0.453, "electronic_polarisability_Å3_per_formula_unit": 8.53, "static_permittivity_tensor": [[52.2, 0, 0], [0, 52.2, 0], [0, 0, 48.0]], "electronic_permittivity_tensor": [[26.4, 0, 0], [0, 26.4, 0], [0, 0, 25.5]], "born_charges_e": [{"site": "W", "mean": -7.95, "tensor": [[-7.18, 0, 0], [0, -8.74, 0], [0, 0, -7.92]]}, {"site": "Si", "mean": 3.97, "tensor": [[4.13, 0, 0.73], [0, 3.82, 0], [1.28, 0, 3.96]]}], "infrared_active_frequencies_cm-1": [163, 232, 251, 284, 356, 372], "permittivity_that_each_adds": [0.86, 11.4, 5.17, 0.76, 4.18, 2.31], "other_optical_frequencies_cm-1": [161, 163, 200, 272, 295, 350, 380, 406, 415, 422], "highest_polar_longitudinal_frequency_cm-1": 438}, "measured": ["Measured on WSi2 (I4/mmm): highest zone-centre phonon 450 cm⁻¹ (film, Raman scattering).", "Measured on WSi2 (C11b, I4/mmm): refractive index 3.793 (single crystal, at 400 nm, in the basal plane, reflectivity and ellipsometry).", "Measured on WSi2 (C11b, I4/mmm): refractive index 3.369 (single crystal, at 400 nm, along c, reflectivity and ellipsometry).", "Measured on WSi2 (C11b, I4/mmm): refractive index 1.159 (single crystal, at 193.7 nm, in the basal plane, reflectivity and ellipsometry)."], "structure": {"cell": {"a": 4.579, "c": 6.609}, "sites": [["W", "3c", 0.5, 0, 0], ["Si", "6i", 0.1636, 0.3272, 0]], "relaxed_in": "r²SCAN", "starting_structure": "a calculated one from the Materials Project"}, "ground_state": {"method": "r²SCAN", "program": "dft", "energy_above_hull_meV_per_atom": 72, "magnetic_order": "none"}, "notes_on_the_results": {"notes": ["Of the 24.7 that the ions add to the mean permittivity, 11.4 comes from the vibration at 232 cm⁻¹ (kinetic energy 85% Si and 15% W), 5.17 from that at 251 cm⁻¹ (82% Si and 18% W) and 4.18 from that at 356 cm⁻¹ (90% Si and 10% W). The lowest vibration that adds 0.1 or more is at 163 cm⁻¹ (92% W), and adds 0.86. The polar vibrations' mean frequency, weighted by what each adds and taken over inverse squares, is 253 cm⁻¹.", "The lowest optical vibration's kinetic energy is 79% W and 21% Si, and the highest one's 100% Si.", "With so narrow a gap the electronic permittivity can be far off.", "The remaining notes are on the crystal's structure and ground state.", "The crystal lies 72 meV per atom above another structure of this formula, a measured one (COD 1532195) in space group I4/mmm."]}, "run_times": {"this_property": ["r²SCAN DFPT Γ-point phonons, permittivity and Born charges with their ground state (9 atoms, 245 k-points, 1,152-point k-mesh for the field's response in a reduced basis): 3.4 min on 16 vCPUs (AMD EPYC)."]}}